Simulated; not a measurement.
{"formula": "TlCrO4", "space_group": "Pnma", "property": "relaxed structure and formation energy", "method": {"name": "r²SCAN", "program": "our DFT code", "known_error": "On oxides and halides in our tests, it missed measured formation enthalpies by 0.07 eV per atom and volumes by 1% on average. Its competing phases and elements may have used any of our builds. Put on one zero, their energies agreed within 0.13 meV per atom in nine of ten, but about one magnetic run in fifty ended in another state."}, "notes": ["The values with spin–orbit coupling rest on a further run, with no atom moved. All the others leave it out. In our tests on six compounds, our DFT code and VASP differed by 0.01 eV per atom on average in the coupling's effect on the formation energy.", "The hull is built from a list of measured and predicted phases of these elements, in the same method. Most of those were relaxed by a learned potential and then loosely by DFT, which in a few left the potential's cell as it was.", "In our tests the cohesive energies of 22 transition metals missed by 0.4 eV per atom on average, and a compound carries its elements' errors in proportion.", "Without spin–orbit coupling, which lowers free atoms of Tl, Pb, Bi and Po, the cohesive energy is too high.", "A label such as Tl1 counts that element's sites, in the structure's order.", "The formation energy is relative to hcp Tl, antiferromagnetic bcc Cr and O₂ molecules.", "Our list of phases has no other structure of this formula, so none was compared.", "The gap in r²SCAN is typically 20 to 30% too narrow, by our tests."], "structure": {"cell": {"a": 14.868, "b": 5.702, "c": 8.711}, "sites": [["Tl", "4c", 0.1063, 0.25, 0.1796], ["Tl", "4c", 0.3717, 0.25, 0.0466], ["Cr", "4c", 0.0323, 0.25, 0.7791], ["Cr", "4c", 0.2851, 0.25, 0.4804], ["O", "4c", 0.0221, 0.25, 0.9665], ["O", "4c", 0.1343, 0.25, 0.7279], ["O", "4c", 0.1833, 0.25, 0.4034], ["O", "4c", 0.3589, 0.25, 0.3488], ["O", "8d", 0.0183, 0.5128, 0.2962], ["O", "8d", 0.2036, 0.5096, 0.0874]], "relaxed_in": "r²SCAN", "before_relaxation": {"source": "a calculated one from the Materials Project", "space_group": "Pnma", "cell": {"a": 14.908, "b": 5.852, "c": 8.773}, "sites": [["Tl", "4c", 0.1036, 0.25, 0.18], ["Tl", "4c", 0.3705, 0.25, 0.0367], ["Cr", "4c", 0.0331, 0.25, 0.7808], ["Cr", "4c", 0.2854, 0.25, 0.4808], ["O", "4c", 0.016, 0.25, 0.9683], ["O", "4c", 0.1386, 0.25, 0.7432], ["O", "4c", 0.1811, 0.25, 0.4055], ["O", "4c", 0.3579, 0.25, 0.3451], ["O", "8d", 0.0157, 0.5148, 0.3002], ["O", "8d", 0.2017, 0.5113, 0.088]]}}, "values": {"formation_energy_eV_per_atom": -1.513, "energy_above_hull_meV_per_atom": 0, "cohesive_energy_eV_per_atom": 4.34, "band_gap_eV": 2.3, "gap_is_direct": false, "least_direct_gap_eV": 2.34, "density_g_per_cm3": 5.76, "volume_Å3_per_atom": 15.38, "magnetic_order": "none", "formation_energy_with_spin_orbit_eV_per_atom": -1.487, "band_gap_with_spin_orbit_eV": 2.3, "least_direct_gap_with_spin_orbit_eV": 2.34, "dimensions_of_bonding": 3, "is_polar": false, "nearest_neighbours_Å": {"Cr–O": 1.58, "Tl–O": 2.22}, "neighbours": {"Tl1": "6 O at 2.22 to 2.26 Å [TlO₆ octahedron, angles 84 to 96°]", "Tl2": "7 O at 2.64 to 3.04 Å [4 more O at 3.22 to 3.26 Å]", "Cr1 and Cr2": "4 O at 1.58 to 1.68 Å [CrO₄ tetrahedron]", "O1 and O3": "1 Cr at 1.64 to 1.66 Å and 1 Tl at 2.24 to 2.26 Å (Cr–O–Tl 141 to 144°)", "O2": "1 Cr at 1.58 Å", "O4": "1 Cr at 1.59 Å and 1 Tl at 2.64 Å (Cr–O–Tl 140°)", "O5": "1 Cr at 1.68 Å and 3 Tl (1 at 2.23, 1 at 2.98 and 1 at 3.04 Å)", "O6": "1 Cr at 1.67 Å and 2 Tl at 2.22 and 2.93 Å"}, "shortest_distances_of_other_pairs_Å": {"Tl–Cr": 3.54}, "lowest_mixture_of_other_formulas": [{"formula": "Tl2Cr2O7", "space_group": "P-1", "share_of_atoms": 0.917, "formation_energy_eV_per_atom": -1.629, "structure_is_from": "the Materials Project"}, {"formula": "O2", "space_group": "C2/m", "share_of_atoms": 0.083, "formation_energy_eV_per_atom": -0.028, "structure_is_from": "the Materials Project"}], "energy_above_that_mixture_meV_per_atom": -17}, "notes_on_the_results": {"notes": ["DFT reaches this structure both by itself and after a learned potential has taken the relaxation's first steps. No distortion of lower symmetry was looked for, except any that an order of spins or orbitals brings, so the crystal may be unstable against one.", "Through its 6 O, Tl1 shares edges with 2 Tl, and corners with 2 Tl (Tl–O–Tl 108°) and 6 Cr. Through its 7 O, Tl2 shares edges with 4 Tl and 1 Cr, and corners with 2 Tl and 5 Cr. Through its 4 O, Cr1 shares an edge with 1 Tl, and corners with 5 Tl. Through its 4 O, Cr2 shares corners with 6 Tl.", "The relaxed crystal is itself among the listed phases, one from the Materials Project, and the Materials Project or the COD lists a sample in its space group.", "No moments survive from a start with parallel spins.", "The band gap is indirect, from Γ to a point near k = (0, 0.47, 0). The least direct gap lies at a point near k = (0, 0.43, 0). Here k is in the reciprocal axes of the conventional cell."]}, "run_times": {"relaxation_and_ground_state": ["The learned potential PET-OMat, first guess at the structure, which DFT may not use (48 atoms): 20 s on 4 vCPUs (AMD EPYC).", "Our DFT code, r²SCAN single point, 2 runs (48 atoms, 12 k-points, spin-polarised): 15 to 19 s each on 16 vCPUs (AMD EPYC).", "Our DFT code, r²SCAN single point (48 atoms, 12 k-points): 26 s on 4 vCPUs (AMD EPYC).", "Our DFT code, r²SCAN relaxation, 4 runs (48 atoms): from 16 s (12 k-points, 6 steps) to 22 s (60 k-points, 2 steps) on 16 vCPUs (AMD EPYC), summing to 75 s.", "Our DFT code, r²SCAN single point with band energies, 3 runs (48 atoms, 12 k-points): from 11 s (bands at 7 k-points) to 26 s (bands at 36 k-points) on 16 vCPUs (AMD EPYC), summing to 51 s.", "Our DFT code, r²SCAN+SOC single point with band energies, 2 runs (48 atoms, 12 k-points, bands at 15 k-points): 40 to 44 s each on 16 vCPUs (AMD EPYC).", "Together these used 68 vCPU-minutes."]}}